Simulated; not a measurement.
{"material": "amorphous Hf₂Si₂O₅N₂", "defect": "Se in place of Si", "method": "These results are calculated by density functional theory, in the hybrid HSE06 unless a key names another functional. The film is modelled by 6 periodic cells, with no surface, which were chosen from 12 for a low energy, a wide gap and few dangling bonds. First the learned potential PET-MAD-S 1.6 quenched them from the melt at about 70 K/ps, with springs to keep hot anions from pairing. r²SCAN then aged each by keeping whichever of over 100 local disturbances lowered it, and r²SCAN+rVV10 relaxed it to zero stress. Plain r²SCAN then relaxed its atoms once more. Each site is a random Si atom of a cell. The film only relaxes about the defect, and isn't melted or annealed with it, so an impurity that was there during growth may be bonded otherwise. Our plane-wave PAW DFT code relaxed each charge at fixed volume and spin, first in r²SCAN (500 eV) from distorted starts and from the neighbouring charges' structures, and then in HSE06 (450 eV) from the best of those, at Γ. Spin–orbit coupling and zero-point motion are left out. Charged cells have Kumagai and Oba's correction, and vertical levels that of Gake et al., both in our own code, with the film's dielectric constants from perturbation theory in r²SCAN, at Γ in one to three of its cells.", "known_error": "In our tests, mostly on vacancies, H and main-group guests in oxides and nitrides, a site's thermodynamic level in HSE06 moved by 0.05 eV in VASP at the same structures (root mean square), by 0.2 in a cell four times as large, and by 0.2 with 60% more starts, which moved a mean of six sites by 0.1. Most hardly moved, and a few by 1 eV or more. Those starts moved HSE06's vertical levels by 0.4 eV, and formation energies in both HSE06 and r²SCAN by 0.2, apart from two sites in Si₃N₄. Where we compared them, HSE06's gaps of such cells lay from about 1.5 eV under measured ones (SiO₂ and AlN) to about 1 over (Nb₂O₅), so whether a level near an edge is in a real film's gap isn't settled.", "check_against_measurements": "We found no measured level of an identified defect in an amorphous nitride. In HSE06, eleven vertical levels in amorphous oxides were 0.9 eV from measured absorption, photoemission and detrapping energies (root mean square), which misses our bar of 0.6, though an absorption also has the attraction that these leave out. The error in a change was 1.2 eV, against 2.1 for predicting none. HSE06's thermodynamic levels in two silicate glasses failed against redox potentials in melts: under 80% of pairs were in order, and changes were worse than predicting none. A melt compensates each charge and these cells don't, and the errors follow the defect's charge, by about 1 eV for each unit.", "definitions": "A level is the Fermi level at which two relaxed charges are equal in energy, whatever barrier lies between them. A vertical level keeps the atoms of its first charge, and has no attraction between electron and hole. Each method's edges are its own highest filled and lowest empty levels of the same cell with nothing added. They can be tail states, and they and the film's own traps can lie on the miscoordinated atoms that a fast quench leaves. U is the level at which a charge gains an electron less that at which it loses one. It is given only at sites where every carrier is on or beside the defect, and the spin on the Se changes in both steps with no bond between anions made or broken, so its mean needn't be the difference of the mean levels. A carrier counts as spread if under about half of it lies in a sphere of 15 atoms' volume. So small a cell can't hold a shallow, hydrogen-like state. A state with no unpaired electron is spin-restricted. Each method has its own state of each charge, which is the lowest that it found, except that one with a spread carrier has to be 0.7 eV lower to count, and one with a carrier trapped elsewhere 0.5 eV. Charges that weren't tried can be lower, as the film itself can trap further carriers. A bond is any contact within 0.45 Å of the covalent radii's sum that no third atom bridges at over 80°. Formation energies have the Fermi level at the method's own valence edge, and exchange atoms with trigonal Se and Si. They leave out what the glass itself gained, where undoing the defect shows a gain. If the Se held all the change, its formal valence would be the charge plus 4. An atom's spin or share is that in its Voronoi cell.", "charges_tried": ["+2", "+1", "0", "−1"], "site": "5 of 6", "place_angstrom": [3.4, 3.22, 11.27], "bonds_of_the_Si_that_was_there_in_r2scan": "O at 1.62, O at 1.67, N at 1.69, N at 1.70 Å", "the_host_cells_atoms_by_number_of_bonds_in_r2scan": {"Hf": {"4": 2, "5": 2, "6": 10, "7": 6}, "N": {"3": 11, "4": 8, "5": 1}, "O": {"2": 23, "3": 24, "4": 3}, "Si": {"4": 20}}, "structure_before_relaxing_made_from_the_r2scan_host": {"lattice_angstrom": [[10.618, -0.481, -0.106], [-0.513, 11.614, -0.284], [-0.089, -0.256, 11.61]], "positions_angstrom": {"Hf1": [6.09, 10.87, 4.7], "Hf2": [5.88, 0.7, 11.68], "Hf3": [9.76, 3.67, 6.21], "Hf4": [1.76, 4.45, 9.17], "Hf5": [2.47, 8.96, 8.69], "Hf6": [9.91, 1.91, 2.24], "Hf7": [1.46, 0.13, 4.27], "Hf8": [2.86, 9.08, 4.97], "Hf9": [1.27, 7.53, 0.09], "Hf10": [4.61, 1.4, 3.72], "Hf11": [6.99, 8.47, 8.68], "Hf12": [1.08, 6.0, 3.4], "Hf13": [9.9, 6.25, 8.95], "Hf14": [1.81, 0.58, 9.73], "Hf15": [5.32, -0.4, 8.41], "Hf16": [8.43, -0.03, 9.3], "Hf17": [5.89, 6.72, 4.88], "Hf18": [1.42, 6.44, 6.51], "Hf19": [10.07, 9.62, 10.82], "Hf20": [10.38, 9.17, 7.0], "N21": [6.14, 7.63, 6.65], "N22": [10.36, 0.13, 10.39], "N23": [6.43, 0.44, 9.86], "N24": [4.68, 5.22, 5.79], "N25": [2.71, 1.22, 2.49], "N26": [1.7, 9.86, 3.48], "N27": [3.56, 3.17, 3.98], "N28": [1.33, 4.07, 2.5], "N29": [8.08, 9.82, 10.1], "N30": [0.23, 5.09, 7.69], "N31": [3.77, 3.9, 9.77], "N32": [4.62, 10.05, 6.0], "N33": [8.84, 2.13, 9.4], "N34": [4.44, 7.88, 3.98], "N35": [3.41, 7.6, 6.94], "N36": [6.13, 10.68, 0.53], "N37": [3.26, 1.52, 11.28], "N38": [-0.24, 3.24, 0.46], "N39": [10.15, 5.33, 4.83], "N40": [0.63, 1.97, 3.83], "O41": [10.26, 7.29, 3.1], "O42": [2.8, 5.41, 7.72], "O43": [8.35, 2.83, 2.98], "O44": [2.47, 7.1, 2.05], "O45": [5.02, 6.34, 1.87], "O46": [7.47, 2.22, 0.49], "O47": [5.77, 5.27, 11.04], "O48": [8.82, 7.84, 8.15], "O49": [6.4, 3.51, 9.19], "O50": [4.63, 1.17, 7.47], "O51": [4.69, 9.06, 8.51], "O52": [9.15, 0.14, 1.98], "O53": [9.87, 9.94, 2.9], "O54": [4.3, 8.8, 1.39], "O55": [5.83, 2.0, 2.27], "O56": [2.04, 4.97, 5.07], "O57": [7.78, 6.66, 4.2], "O58": [4.47, 3.91, 0.88], "O59": [8.12, 3.71, 7.21], "O60": [2.02, 1.0, 7.81], "O61": [5.23, 5.86, 8.55], "O62": [1.74, 7.43, 4.76], "O63": [2.45, 8.1, 10.43], "O64": [8.56, 4.93, 9.47], "O65": [5.99, 1.1, 5.02], "O66": [6.79, 4.5, 1.77], "O67": [2.13, 4.4, -0.09], "O68": [7.2, 9.95, 3.24], "O69": [10.13, 1.73, 6.39], "O70": [0.36, 5.96, 1.21], "O71": [8.37, 9.26, 0.91], "O72": [1.72, 9.71, 6.63], "O73": [3.01, 10.9, 9.09], "O74": [3.08, 0.7, 5.34], "O75": [7.27, -1.31, 8.09], "O76": [9.26, 10.97, 7.5], "O77": [0.87, 5.91, 10.16], "O78": [10.39, 10.8, 5.43], "O79": [0.55, 10.12, 9.12], "O80": [3.05, 3.07, 6.58], "O81": [-0.44, 8.03, 10.62], "O82": [4.67, 10.92, 3.02], "O83": [0.99, 2.65, 9.65], "O84": [9.69, 7.99, 5.55], "O85": [0.76, 7.8, 7.92], "O86": [1.76, -0.21, 0.22], "O87": [0.51, 9.14, 1.12], "O88": [6.41, 8.04, 10.59], "O89": [8.33, -0.1, 5.69], "O90": [3.76, 11.34, 0.65], "Si91": [7.13, 2.93, 1.91], "Si92": [9.35, 6.81, 4.5], "Si93": [3.2, 1.47, 6.83], "Si94": [5.55, 5.13, 0.95], "Si95": [10.17, 1.83, 10.39], "Si96": [4.04, 7.54, 2.38], "Si97": [8.38, 10.25, 2.23], "Si98": [0.35, 9.21, 2.73], "Si99": [4.81, 8.63, 6.88], "Si100": [9.75, 0.18, 6.35], "Si101": [8.0, 3.52, 8.86], "Si102": [7.07, 9.29, 11.37], "Si103": [0.84, 4.42, 0.93], "Si104": [4.27, 6.06, 7.24], "Si105": [4.78, 10.32, 1.49], "Si106": [2.08, 2.71, 3.21], "Si107": [3.43, 4.12, 5.36], "Si108": [5.3, 4.61, 9.61], "Si109": [2.92, 0.67, 0.92], "Se110": [3.4, 3.22, 11.27]}}, "gap_in_hse06_ev": 4.62, "gap_in_r2scan_ev": 3.65, "levels": [{"charges": "+2/+1", "above_valence_edge_in_hse06_ev": 1.32, "below_conduction_edge_in_hse06_ev": 3.3, "above_valence_edge_in_r2scan_ev": 0.5, "notes_on_hse06": ["Here a carrier lies mainly on the film's atoms beyond the defect's first neighbours at charge +2 and +1, in a trap that the film has anyway or that the defect made."]}, {"charges": "+1/0", "above_valence_edge_in_hse06_ev": 0.46, "below_conduction_edge_in_hse06_ev": 4.16, "above_valence_edge_in_r2scan_ev": -0.06, "notes_on_hse06": ["Here a carrier lies mainly on the film's atoms beyond the defect's first neighbours at charge +1, in a trap that the film has anyway or that the defect made."]}, {"charges": "0/−1", "above_valence_edge_in_hse06_ev": 3.35, "below_conduction_edge_in_hse06_ev": 1.27, "above_valence_edge_in_r2scan_ev": 2.59}, {"charges": "+2/0", "above_valence_edge_in_hse06_ev": 0.89, "below_conduction_edge_in_hse06_ev": 3.73, "above_valence_edge_in_r2scan_ev": 0.22, "notes_on_hse06": ["Here a carrier lies mainly on the film's atoms beyond the defect's first neighbours at charge +2, in a trap that the film has anyway or that the defect made."]}], "vertical_levels": [{"from_charge": "0", "to_charge": "−1", "above_valence_edge_in_hse06_ev": 4.38, "below_conduction_edge_in_hse06_ev": 0.24}, {"from_charge": "−1", "to_charge": "0", "above_valence_edge_in_hse06_ev": 1.38, "below_conduction_edge_in_hse06_ev": 3.24}], "states_in_hse06": [{"charge": "+2", "unpaired_electrons": 0, "carriers": "some trapped elsewhere in the film", "lowest_of_the_charges_tried_at_fermi_levels": "below 0.89 eV", "formation_energy_in_r2scan_ev": 6.02, "correction_included_in_hse06_ev": 0.71, "bonds_of_the_added_Se": "N at 1.74, O at 1.75, N at 1.77 Å", "new_bonds_between_anions": ["N22–N29 at 1.49 Å"], "trapped_pairs": [{"what": "two holes, in a new bond", "mainly_on": [{"atom": "N22", "from_the_added_atom_angstrom": 4.8, "bonds": "N at 1.49, Si at 1.82, Hf at 2.35, Hf at 2.49 Å"}, {"atom": "N29", "from_the_added_atom_angstrom": 6.2, "bonds": "N at 1.49, Si at 1.79, Hf at 2.08, Hf at 2.21 Å"}]}], "other_minima": [{"uncorrected_energy_over_this_in_hse06_ev": 0.98, "unpaired_electrons": 2}], "unpaired_electrons_tried_in_either_method": [0, 2], "starts": {"HSE06": 2, "r²SCAN": 16}, "largest_force_ev_per_angstrom": 0.021, "relaxed_positions_of_atoms_that_moved_over_0.15_angstrom": {"Hf1": [6.14, 10.94, 4.85], "Hf5": [2.28, 8.79, 8.78], "Hf6": [9.98, 2.03, 2.32], "Hf9": [1.36, 7.35, 0.03], "Hf11": [6.85, 8.08, 8.56], "Hf14": [1.45, 0.36, 9.36], "Hf15": [5.11, -0.53, 8.45], "Hf16": [8.28, -0.03, 9.0], "Hf17": [5.8, 6.65, 4.74], "Hf19": [10.33, 9.43, 10.99], "Hf20": [10.3, 9.11, 6.87], "N21": [5.84, 7.37, 6.71], "N22": [10.0, -0.09, 10.63], "N23": [6.41, 0.26, 9.79], "N28": [1.37, 4.08, 2.35], "N29": [8.48, 10.42, 10.29], "N31": [3.72, 3.87, 9.93], "N35": [3.26, 7.54, 6.98], "N36": [6.27, 10.77, 0.67], "N37": [3.92, 1.43, 11.39], "N40": [0.77, 2.03, 3.82], "O42": [2.9, 5.26, 7.7], "O45": [5.1, 6.32, 2.17], "O47": [5.61, 5.41, 11.17], "O48": [8.73, 7.72, 8.16], "O49": [6.44, 3.59, 9.42], "O51": [4.5, 8.96, 8.57], "O52": [9.2, 0.29, 2.08], "O53": [10.02, 10.03, 2.83], "O54": [4.51, 8.74, 1.42], "O58": [4.3, 4.08, 1.06], "O59": [8.07, 3.8, 7.33], "O60": [2.01, 1.1, 7.65], "O63": [2.32, 8.51, 10.7], "O64": [8.76, 4.86, 9.59], "O67": [1.53, 5.15, -0.35], "O68": [7.44, 10.17, 3.47], "O69": [10.08, 1.83, 6.25], "O70": [0.13, 6.04, 1.43], "O71": [8.55, 9.44, 0.94], "O72": [1.6, 9.79, 6.57], "O73": [2.75, 10.84, 8.94], "O75": [7.34, -1.73, 8.21], "O76": [9.69, 11.18, 7.65], "O77": [1.38, 6.48, 9.58], "O78": [10.18, 10.87, 5.3], "O79": [0.39, 9.93, 9.12], "O80": [3.19, 3.04, 6.47], "O81": [-0.44, 7.86, 10.7], "O83": [0.89, 2.36, 9.85], "O84": [9.45, 8.09, 5.47], "O85": [0.57, 7.81, 7.63], "O86": [1.86, -0.01, -0.04], "O88": [6.85, 8.4, 10.52], "O89": [8.2, -0.03, 6.44], "O90": [3.84, 11.17, 0.65], "Si94": [5.5, 5.19, 1.09], "Si95": [9.99, 1.73, 10.51], "Si97": [8.5, 10.4, 2.31], "Si99": [4.65, 8.56, 6.93], "Si100": [9.79, 0.29, 6.46], "Si102": [7.32, 9.65, 11.41], "Si103": [0.65, 4.57, 0.89], "Si106": [2.17, 2.73, 3.07], "Si108": [5.27, 4.63, 9.76], "Si109": [3.1, 0.6, 0.82], "Se110": [3.26, 3.04, 11.43]}}, {"charge": "+1", "unpaired_electrons": 1, "carriers": "some trapped elsewhere in the film", "formation_energy_in_r2scan_ev": 6.53, "correction_included_in_hse06_ev": 0.27, "bonds_of_the_added_Se": "N at 1.72, N at 1.74, O at 1.78, Hf at 2.98 Å", "atoms_with_most_spin": [{"atom": "N33", "spin": 0.83, "from_the_added_atom_angstrom": 5.0, "bonds": "Si at 1.79, Si at 1.79, Hf at 2.40 Å"}], "other_minima": [{"uncorrected_energy_over_this_in_hse06_ev": 0.59, "unpaired_electrons": 1, "carriers": "on or beside the defect"}, {"uncorrected_energy_over_this_in_hse06_ev": 1.77, "unpaired_electrons": 1}], "unpaired_electrons_tried_in_either_method": [1], "starts": {"HSE06": 3, "r²SCAN": 25}, "largest_force_ev_per_angstrom": 0.033, "relaxed_positions_of_atoms_that_moved_over_0.15_angstrom": {"Hf2": [6.26, 0.62, 11.83], "Hf4": [1.73, 4.53, 9.36], "Hf9": [1.21, 7.35, 0.06], "Hf13": [9.82, 6.3, 8.83], "N31": [3.83, 3.68, 9.78], "N36": [6.18, 10.54, 0.59], "N37": [2.81, 1.59, 11.29], "N38": [-0.11, 3.31, 0.44], "O43": [8.43, 2.96, 3.04], "O46": [7.73, 2.3, 0.6], "O47": [5.75, 5.09, 11.06], "O54": [4.14, 8.86, 1.37], "O58": [4.26, 3.9, 0.94], "O59": [8.12, 3.58, 7.09], "O63": [2.37, 7.9, 10.33], "O64": [8.31, 5.1, 9.22], "O67": [2.1, 5.05, -0.14], "O70": [0.22, 5.97, 1.37], "O77": [0.45, 5.85, 10.16], "O90": [3.9, 11.5, 0.57], "Si101": [7.94, 3.62, 8.7], "Si103": [0.95, 4.55, 0.9], "Se110": [4.17, 2.61, 11.1]}}, {"charge": "0", "unpaired_electrons": 0, "carriers": "on or beside the defect", "lowest_of_the_charges_tried_at_fermi_levels": "above 0.89 eV and below 3.35 eV", "formation_energy_in_r2scan_ev": 6.47, "bonds_of_the_added_Se": "N at 1.72, N at 1.74, O at 1.78, Hf at 2.98 Å", "other_minima": [{"uncorrected_energy_over_this_in_hse06_ev": 0.2, "unpaired_electrons": 0}], "unpaired_electrons_tried_in_either_method": [0, 2], "starts": {"HSE06": 2, "r²SCAN": 35}, "largest_force_ev_per_angstrom": 0.01, "relaxed_positions_of_atoms_that_moved_over_0.15_angstrom": {"Hf2": [6.28, 0.62, 11.86], "Hf4": [1.74, 4.51, 9.37], "Hf9": [1.2, 7.37, 0.05], "Hf13": [9.8, 6.28, 8.85], "N31": [3.85, 3.69, 9.78], "N36": [6.2, 10.53, 0.61], "N37": [2.85, 1.58, 11.29], "N38": [-0.09, 3.3, 0.42], "O43": [8.44, 2.98, 3.07], "O46": [7.76, 2.28, 0.67], "O47": [5.76, 5.11, 11.06], "O54": [4.14, 8.85, 1.38], "O58": [4.27, 3.92, 0.94], "O63": [2.38, 7.94, 10.35], "O64": [8.4, 5.0, 9.31], "O67": [2.1, 5.04, -0.14], "O70": [0.23, 5.97, 1.36], "O77": [0.51, 5.9, 10.13], "O90": [3.91, 11.49, 0.58], "Si91": [7.22, 3.02, 2.02], "Si103": [0.95, 4.54, 0.89], "Se110": [4.2, 2.62, 11.1]}}, {"charge": "−1", "unpaired_electrons": 1, "carriers": "on or beside the defect", "lowest_of_the_charges_tried_at_fermi_levels": "above 3.35 eV", "formation_energy_in_r2scan_ev": 9.06, "correction_included_in_hse06_ev": 0.03, "bonds_of_the_added_Se": "N at 1.76, N at 1.79, O at 2.27, Hf at 2.95 Å", "atoms_with_most_spin": [{"atom": "Se110", "spin": 0.37}, {"atom": "O58", "spin": 0.28, "from_the_added_atom_angstrom": 2.3, "bonds": "Si at 1.58, Se at 2.27 Å"}, {"atom": "N37", "spin": 0.11, "from_the_added_atom_angstrom": 1.8, "bonds": "Si at 1.71, Se at 1.76, Hf at 2.12 Å"}, {"atom": "N31", "spin": 0.1, "from_the_added_atom_angstrom": 1.8, "bonds": "Si at 1.73, Se at 1.79, Hf at 2.23 Å"}], "unpaired_electrons_tried_in_either_method": [1], "starts": {"HSE06": 1, "r²SCAN": 28}, "largest_force_ev_per_angstrom": 0.042, "relaxed_positions_of_atoms_that_moved_over_0.15_angstrom": {"Hf2": [6.19, 0.72, 11.77], "Hf4": [1.79, 4.46, 9.34], "N31": [3.83, 3.65, 9.74], "N37": [2.79, 1.46, 11.21], "O43": [8.44, 2.97, 3.03], "O45": [5.28, 6.67, 1.85], "O46": [7.72, 2.29, 0.62], "O47": [5.66, 5.15, 11.11], "O54": [4.1, 8.93, 1.41], "O58": [4.23, 4.32, 1.43], "O67": [2.08, 4.93, -0.18], "O77": [0.72, 6.0, 10.04], "O86": [1.73, -0.38, 0.34], "O87": [0.53, 8.98, 1.13], "O90": [3.87, 11.51, 0.56], "Si91": [7.23, 3.07, 1.96], "Si94": [5.46, 5.24, 1.1], "Se110": [4.05, 2.69, 11.23]}}]}